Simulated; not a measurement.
{"material": "P6₃/mmc RhTe(10-10) on I4/mmm Pt₂Si(112)", "family": "joints between two conductors", "design": {"substrate": "Pt2Si", "film": "RhTe", "fit": 1}, "method": "One abrupt interface between two stoichiometric slabs in vacuum, at 0 K, with the film strained to the substrate. Indices are on the axes of each space group's standard setting. Each crystal was relaxed beforehand in r²SCAN+rVV10 in VASP. The learned potential PET-MAD ranked its faces and endings, and with D3 chose the arrangement, and but for magnetic metals and some other magnets set the film's thinning and inner displacements and each slab's far face, which DFT holds as they are. r²SCAN+rVV10 in our DFT code (PAW, 480 eV, dipole correction) relaxed up to 6 Å on each side of the interface, and the same atoms of each slab alone, for up to three pairs of endings. The values are those of the pair with the highest work of separation less the cost of its two cuts, which is the potential's less what the bare slabs gain in DFT.", "check_against_measurements": {"summary": "The works were compared with published values for 30 pairs. The 6 pairs of solid elements, whose values rest on estimated surface energies, were 0.27 J/m² off (root mean square), but the 24 of a metal on a carbide, nitride or boride, mostly measured as liquid drops and then raised by 28% (the median by which the solid metals' calculated surface energies exceed their liquids' measured surface tensions), were 1.3 J/m² too high on average, and their differences hardly beat predicting none (1.15 against 1.26 J/m²). The work functions of 41 faces, nearly all of elements, were 0.31 eV off, and 0.11 eV too low on average. Works between other compounds, and the distance, are unchecked. About a fifth of the library was added after this comparison: most of its magnets, ordered alloys and semimetals, every crystal of over 24 atoms, and those with Pr, Nd or a noble gas.", "properties": {"work of separation": {"bar": "missed, with an error in a change of 1.18 J/m², against a bar of 0.45 and 1.44 for predicting no change", "least_change_taken_as_resolved": "1.45 J/m²"}, "contact potential": {"bar": "missed, with an error in a change of 0.41 eV, against a bar of 0.30 and 0.82 for predicting no change", "least_change_taken_as_resolved": "0.45 eV"}}}, "warnings": ["Nothing tests how far the two crystals would react in time, or whether this interface could be grown. Other faces, endings or oxygen contents can give very different values."], "substrate": {"formula": "Pt2Si", "space_group": "I4/mmm", "lattice_lengths_A": [3.938, 3.938, 5.954], "face": "(112)", "cells_in_the_ending": 1, "outer_planes_before_relaxing": "Pt₂Si, Pt₂Si at 2.0 Å", "on_the_relaxed_bare_face": "each element's outermost atom lies at a depth of 0.0 Å for Si and 0.1 Å for Pt", "bare_work_function_eV": 5.3}, "film": {"formula": "RhTe", "space_group": "P6_3/mmc", "lattice_lengths_A": [4.006, 4.006, 5.693], "face": "(10-10)", "cells_in_the_ending": 1, "outer_planes_before_relaxing": "Te, Rh₂ at 1.2 Å, Te at 2.3 Å", "on_the_relaxed_bare_face": "each element's outermost atom lies at a depth of 0.0 Å for Te and 1.2 Å for Rh", "note": "The lattice lengths are the unstrained crystal's, and the bare levels the strained film's.", "bare_work_function_eV": 4.78}, "fit": "1 cell of RhTe(10-10) on 1 of Pt₂Si(112), with [1-210] along [11-1], in 22.7 Å² and 34 atoms; the film is strained by +1.8% and −2.2% in the plane and +0.3% along its normal", "values": {"work_of_separation_J_per_m2": 1.79, "shortest_distance_across_A": 2.39, "contact_potential_eV": -0.51}, "standard_errors": {}, "definitions": {"work_of_separation_J_per_m2": "The energy to part the interface into two relaxed slabs, with the film still strained.", "shortest_distance_across_A": "The shortest distance between an atom of the substrate and one of the film.", "contact_potential_eV": "The film's work function less the substrate's, on the bare faces that join."}, "search": ["the learned potential PET-MAD, with D3's dispersion, relaxed 32 placings, and has a work of separation of 1.97 J/m² for this one", "Pt₂Si ends, before relaxing and in one cell of its face, in Pt₂Si, Pt₂Si at 2.0 Å", "RhTe ends, before relaxing and in one cell of its face, in Te, Rh₂ at 1.2 Å, Te at 2.3 Å"], "other_endings": [], "bonding": "shortest distance across 2.39 Å (Rh–Si, the film's atom first); contacts within 1.17 times their covalent radii and 0.7 Å of both atoms' shortest: Rh–Si 4.4 per nm² at 2.39 Å, Te–Pt 8.8 per nm² at 2.62 Å, Rh–Pt 4.4 per nm² at 2.81 Å", "structure": {"cell_A": [[4.076, 0.0, 0.0], [0.0, 5.569, 0.0], [0.0, 0.0, 38.4]], "symbols": "Pt Pt Si Pt Pt Si Pt Pt Si Pt Pt Si Pt Pt Si Pt Pt Si Te Rh Rh Te Te Rh Rh Te Te Rh Rh Te Te Rh Rh Te", "substrate_atoms": 18, "positions_from_the_learned_potential_A": [[0.38, 1.43, 7.02], [0.38, 4.14, 7.02], [2.41, 2.79, 6.91], [2.4, 4.19, 8.98], [2.4, 1.39, 8.98], [0.36, 0.0, 8.91], [0.33, 1.39, 10.97], [0.33, 4.18, 10.97], [2.37, 2.79, 10.97], [2.36, 4.18, 12.97], [2.38, 1.39, 12.98], [0.33, 0.0, 12.99], [0.34, 1.38, 15.01], [0.33, 4.17, 14.96], [2.37, 2.77, 14.99], [2.4, 4.25, 16.87], [2.37, 1.4, 17.0], [0.36, 0.03, 17.16], [1.2, 0.17, 31.49], [3.24, 1.53, 30.26], [3.24, 4.38, 30.26], [1.2, 2.96, 29.3], [3.24, 0.17, 28.02], [1.2, 1.57, 26.94], [1.2, 4.35, 26.94], [3.24, 2.96, 25.77], [1.2, 0.17, 24.6], [3.24, 1.56, 23.55], [3.24, 4.36, 23.32], [1.19, 2.91, 22.4], [3.21, 0.16, 20.99], [1.18, 1.75, 20.12], [0.99, 4.68, 19.25], [3.16, 2.93, 19.0]], "relaxed_positions_A": [[0.38, 1.43, 7.02], [0.38, 4.14, 7.02], [2.41, 2.79, 6.91], [2.4, 4.19, 8.98], [2.4, 1.39, 8.98], [0.36, 0.0, 8.91], [0.33, 1.39, 10.97], [0.33, 4.18, 10.97], [2.37, 2.79, 10.97], [2.36, 4.18, 12.97], [2.38, 1.39, 12.97], [0.33, 0.01, 12.99], [0.34, 1.39, 14.99], [0.32, 4.18, 14.96], [2.37, 2.78, 14.97], [2.38, 4.27, 16.87], [2.36, 1.4, 16.97], [0.34, 0.05, 17.16], [1.2, 0.15, 31.46], [3.25, 1.51, 30.23], [3.24, 4.36, 30.23], [1.21, 2.94, 29.27], [3.25, 0.15, 27.99], [1.21, 1.55, 26.91], [1.21, 4.33, 26.91], [3.25, 2.94, 25.75], [1.21, 0.15, 24.57], [3.27, 1.57, 23.47], [3.25, 4.36, 23.36], [1.2, 2.94, 22.34], [3.2, 0.17, 21.01], [1.17, 1.72, 20.07], [0.95, 4.65, 19.26], [3.15, 2.91, 18.97]], "largest_force_eV_per_A": 0.024}, "run_times": ["structure search with the learned potential PET-MAD and D3 (34 atoms): 83 s on 16 vCPUs (AMD EPYC).", "r²SCAN+rVV10 relaxation of a slab in our DFT code, 3 runs (16 to 34 atoms): 40 to 152 s each on 16 vCPUs (Intel Xeon).", "r²SCAN+rVV10 single point of a slab in our DFT code, 3 runs (16 to 34 atoms): 17 to 75 s each on 16 vCPUs (Intel Xeon)."]}